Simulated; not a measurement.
{"formula": "CaZn2P2", "space_group": "P-3m1", "property": "elastic stiffness", "method": {"name": "r²SCAN, from the stresses under strains of about 1% with the atoms relaxed, at 0 K", "program": "dft", "known_error": "In our tests of r²SCAN on semiconductors and insulators without moments, the bulk modulus was typically 6% from the measured one (167 crystals), and the shear modulus 4%, mostly too high (57)."}, "notes": ["The constants are the independent ones, in Voigt's notation, with x along a and y in the plane of a and b.", "The first three moduli are a polycrystal's, as Hill's means of Reuss's and Voigt's bounds, and they give the sound speeds and the Debye temperature. The hydrostatic bulk modulus is a single crystal's, in the limit of zero pressure. The minimum conductivity is Cahill's estimate of what vibrations alone would carry in the same solid fully disordered, at high temperature, and isn't the crystal's.", "An elastically stable crystal can still have unstable vibrations.", "The remaining notes are on the crystal's structure and ground state.", "The gap in r²SCAN is typically 20 to 30% too narrow, by our tests."], "structure": {"cell": {"a": 4.014, "c": 6.811}, "sites": [["Ca", "1a", 0, 0, 0], ["Zn", "2d", "1/3", "2/3", 0.3668], ["P", "2d", "1/3", "2/3", 0.7366]], "relaxed_in": "r²SCAN", "starting_structure": "a measured one from the Crystallography Open Database"}, "values": {"bulk_modulus_GPa": 74.4, "shear_modulus_GPa": 50.4, "young_modulus_GPa": 123, "poisson_ratio": 0.22, "elastically_stable": true, "elastic_constants_GPa": {"C11": 161, "C12": 39.2, "C13": 34.7, "C33": 133, "C44": 40.6, "C14": 5.2}, "density_g_per_cm3": 4.07, "hydrostatic_bulk_modulus_GPa": 74.1, "bulk_modulus_bounds_GPa": [74.1, 74.7], "shear_modulus_bounds_GPa": [49.3, 51.6], "universal_anisotropy_index": 0.24, "bulk_over_shear_modulus": 1.48, "young_moduli_along_x_y_z_GPa": [145, 145, 121], "linear_compressibilities_along_x_y_z_per_TPa": [4.06, 4.06, 5.4], "longitudinal_sound_speed_km_per_s": 5.9, "transverse_sound_speed_km_per_s": 3.52, "mean_sound_speed_km_per_s": 3.9, "debye_temperature_K": 435, "minimum_lattice_thermal_conductivity_W_per_m_K": 1.0}, "ground_state": {"method": "r²SCAN", "program": "dft", "energy_above_hull_meV_per_atom": 0, "magnetic_order": "none"}, "run_times": {"this_property": ["r²SCAN relaxation in a fixed cell for the elastic constants, 4 runs (5 atoms, 243 k-points): from 13 s (3 steps) to 19 s (4 steps) on 4 vCPUs (AMD EPYC), summing to 68 s."]}}